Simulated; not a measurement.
{"formula": "AgAlSe2", "space_group": "I-42d", "property": "an insulator's quasiparticle gap, as photoemission measures it", "method": {"name": "a repeat of G₀W₀, starting from the crystal as relaxed in r²SCAN", "program": "VASP 6.6.1", "settings": {"start": "r²SCAN"}, "as_run": ["G₀W₀ was repeated only on a coarser k-mesh and with the smaller bases, with no estimate of the repeat's own error. The corrections for finer meshes and for the largest basis are our DFT code's in both results, and are unchecked."], "by_quantity": ["band gap, least direct gap: G₀W₀ from r²SCAN"], "the_first_calculation_in_general": "One step of many-body perturbation theory corrects a starting functional's band edges for screened exchange and correlation. Excitons, phonons and spin–orbit coupling, which usually lower absorption edges, are left out. Started from r²SCAN it averaged 0.1 eV above 24 simple solids' measured gaps, and started from HSE06 0.3, scattering by 0.2. From r²SCAN, shallow filled d levels left gaps too narrow, by 1.4 eV in CuCl and 0.5 in ZnO, probably partly because our basis is incomplete. Our DFT code calculates the quasiparticle levels. Our own scripts extrapolate them in plane waves and k-points, interpolate the corrections onto the crystal's denser bands, and for heavy atoms may estimate spin–orbit coupling from its effect in r²SCAN."}, "notes": ["VASP repeated G₀W₀ from r²SCAN on the ground state's structure, with its own PAW files, on 16 k-points. VASP also repeated the runs that extrapolate the basis, up to a cutoff of 165 eV in the screening, on a coarse mesh. The corrections for finer meshes and higher cutoffs are our DFT code's."], "caution": "Some of these results are doubtful; see the notes after them.", "values": {"band_gap_by_G₀W₀_from_r²SCAN_in_eV": 2.66, "least_direct_gap_by_G₀W₀_from_r²SCAN_in_eV": 2.66, "excess_of_the_least_direct_gap_over_the_band_gap_by_G₀W₀_from_r²SCAN_in_eV": 0}, "structure": {"cell": {"a": 6, "c": 10.939}, "sites": [["Ag", "4a", 0, 0, 0], ["Al", "4b", 0, 0, 0.5], ["Se", "8d", 0.2876, 0.25, 0.125]], "relaxed_in": "r²SCAN", "starting_structure": "a measured one from the Crystallography Open Database"}, "notes_on_the_results": {"notes": ["Band gap by G₀W₀: 2.66 eV with VASP's runs in place of those of our DFT code, against 2.60 from our DFT code alone.", "G₀W₀ was repeated only on a coarser k-mesh and with the smaller bases, with no estimate of the repeat's own error. The corrections for finer meshes and for the largest basis are our DFT code's in both results, and are unchecked."]}, "run_times": {"this_calculation": ["VASP, G₀W₀@r²SCAN quasiparticle energies with their ground state, 4 runs (8 atoms): from 3.9 min (4 k-points, 512 bands, 100 eV screening cutoff) to 9.6 min (16 k-points, 512 bands, 100 eV screening cutoff) on 16 vCPUs, summing to 26 min."]}}